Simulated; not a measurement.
{"formula": "CsCrP2O7", "space_group": "P2_1/c", "property": "electric field gradients and quadrupole couplings", "method": {"name": "r²SCAN+U (U = 1 eV on Cr)", "program": "dft", "known_error": "In our tests on 74 crystals, none a known magnet or with a U, 83 quadrupole couplings lay typically 10% from the measured ones, but small ones can be far off, and in four salts with nearly degenerate d orbitals Fe's Mössbauer splittings were mostly 1.6 to 3 times too large."}, "notes": ["The gradients are for atoms at rest. Vzz is the tensor's principal value of largest size. A coupling is the size of eQVzz/h, for the isotope's tabulated quadrupole moment Q (Stone, IAEA, INDC(NDS)-0833, 2021). A site's number counts its element's sites in the structure's order.", "The gradients are those of the magnetic state, whose order, uneven filling of the orbitals or slight distortion can give a site a gradient or an asymmetry that the structure's symmetry forbids. Where it makes a site's atoms differ, the largest is given. An NQR line leaves out the hyperfine field of that order, which would split it.", "The remaining notes are on the crystal's structure and ground state.", "In our tests on oxides, the gap in r²SCAN with a U missed measured ones by 0.5 eV on average, and was about as often too wide as too narrow.", "r²SCAN+U can choose the wrong magnetic order, or give one to a crystal that really has none."], "caution": "Some of these results are doubtful; see the notes after them.", "values": {"sites": {"Cs": {"Vzz_1e21_V_per_m2": -10.0, "asymmetry": 0.91, "isotope": "133Cs", "quadrupole_coupling_size_MHz": 0.831, "highest_NQR_line_MHz": 0.162}, "Cr": {"Vzz_1e21_V_per_m2": -0.68, "asymmetry": 0.28, "isotope": "53Cr", "quadrupole_coupling_size_MHz": 2.47, "highest_NQR_line_MHz": 1.25}, "P1": {"Vzz_1e21_V_per_m2": 4.82, "asymmetry": 0.13}, "P2": {"Vzz_1e21_V_per_m2": 5.26, "asymmetry": 0.08}, "O1": {"Vzz_1e21_V_per_m2": 10.1, "asymmetry": 0.21, "Vzz_axis": "towards a neighbouring P", "isotope": "17O", "quadrupole_coupling_size_MHz": 6.26, "highest_NQR_line_MHz": 1.86}, "O2": {"Vzz_1e21_V_per_m2": 9.74, "asymmetry": 0.34, "Vzz_axis": "towards a neighbouring P", "isotope": "17O", "quadrupole_coupling_size_MHz": 6.03, "highest_NQR_line_MHz": 1.77}, "O3": {"Vzz_1e21_V_per_m2": 11.0, "asymmetry": 0.14, "Vzz_axis": "towards a neighbouring P", "isotope": "17O", "quadrupole_coupling_size_MHz": 6.78, "highest_NQR_line_MHz": 2.03}, "O4": {"Vzz_1e21_V_per_m2": 12.7, "asymmetry": 0.54, "Vzz_axis": "at 28° to its shortest bond (to P)", "isotope": "17O", "quadrupole_coupling_size_MHz": 7.88, "highest_NQR_line_MHz": 2.25}, "O5": {"Vzz_1e21_V_per_m2": 10.8, "asymmetry": 0.14, "Vzz_axis": "towards a neighbouring P", "isotope": "17O", "quadrupole_coupling_size_MHz": 6.66, "highest_NQR_line_MHz": 1.99}, "O6": {"Vzz_1e21_V_per_m2": 10.3, "asymmetry": 0.27, "Vzz_axis": "towards a neighbouring P", "isotope": "17O", "quadrupole_coupling_size_MHz": 6.38, "highest_NQR_line_MHz": 1.89}, "O7": {"Vzz_1e21_V_per_m2": 9.94, "asymmetry": 0.38, "Vzz_axis": "at 12° to its shortest bond (to P)", "isotope": "17O", "quadrupole_coupling_size_MHz": 6.16, "highest_NQR_line_MHz": 1.8}}}, "structure": {"cell": {"a": 7.689, "b": 9.898, "c": 8.348, "beta": 104.98}, "sites": [["Cs", "4e", 0.197, 0.2049, 0.04], ["Cr", "4e", 0.2407, 0.6016, 0.2592], ["P", "4e", 0.1292, 0.5947, 0.8335], ["P", "4e", 0.4232, 0.6264, 0.6827], ["O", "4e", 0.0173, 0.0031, 0.7673], ["O", "4e", 0.0935, 0.738, 0.7652], ["O", "4e", 0.1548, 0.5846, 0.0172], ["O", "4e", 0.3151, 0.5459, 0.7964], ["O", "4e", 0.318, 0.6022, 0.5059], ["O", "4e", 0.3889, 0.0668, 0.7698], ["O", "4e", 0.434, 0.7255, 0.2361]], "relaxed_in": "r²SCAN+U (U = 1 eV on Cr)", "starting_structure": "a calculated one from the Materials Project"}, "ground_state": {"method": "r²SCAN+U", "program": "dft", "energy_above_hull_meV_per_atom": 0, "magnetic_order": "antiferromagnetic"}, "notes_on_the_results": {"notes": ["By Löwdin's projections, O3's p orbital along the axis of Vzz holds 1.54 electrons, and the two across it 1.79 each on average; O4's p orbital along the axis of Vzz holds 1.48 electrons, and the two across it 1.79 each on average; O5's p orbital along the axis of Vzz holds 1.54 electrons, and the two across it 1.79 each on average. These counts move charge from anions to cations, so they compare only between sites with like neighbours, and to about 0.03 electron. In our tests such counts followed large changes of a gradient, but not always those of about 10%.", "Where the asymmetry is near 1, Vzz's sign and axis say little."]}, "run_times": {"this_property": ["r²SCAN+U single point with electric field gradients (44 atoms, 72 k-points, spin-polarised): 1.9 min on 16 vCPUs (AMD EPYC).", "r²SCAN+U single point (44 atoms, 72 k-points, spin-polarised): 3.0 min on 16 vCPUs (AMD EPYC).", "Together these used 79 vCPU-minutes."]}}